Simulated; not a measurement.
{"reaction": "GeH3(SiH3) → GeH2(SiH3) + H", "what": "Loss of H from (silyl)germane as a radical, in the gas", "ligands": {"SiH3": "silyl"}, "about": "Each species is calculated as one uncharged molecule in vacuum, in its lowest form found, whatever its form in a real solid, liquid or vapour. Molecules are chosen to fill series, and some have never been made.", "series": ["Loss of H from MH3(SiH3) as a radical, in the gas", "Loss of X from Ge(SiH3)X3 as a radical, in the gas", "Loss of H from GeH3Z as a radical, in the gas"], "method": {"program": "The DFT code, in Gaussian basis sets, with all electrons and scalar relativity (X2C).", "structures": "Shapes, conformers and spins were searched with the learned potential OrbMol-v2. The lowest few of each spin were then relaxed in PBE0-D3(BJ), which also gave the harmonic vibrations. That used x2c-TZVPPall on C and H, and the energies' basis on other atoms.", "energies": "Single points on those structures, each with a search for lower electronic states, in x2c-TZVPPall (quadruple zeta from K on) with added diffuse functions, and with no counterpoise correction. Open shells are unrestricted, and so is a singlet where that lowers it. Each species has the spin that is lowest in ωB97M-V, which is the main method. ωB97M(2) is a double hybrid.", "CCSD(T)": "On restricted Hartree–Fock orbitals, in x2c-TZVPPall, plus MP2's change on going to x2c-QZVPPall with added diffuse functions. Hf to Hg instead have cc-pwCVTZ-PP and cc-pwCVQZ-PP, with core potentials. The valence is correlated, with any shells just under it, and the rest is frozen. It isn't extrapolated to a complete basis.", "thermal_terms": "An ideal gas at 1 bar, of rigid rotors with PBE0-D3(BJ)'s unscaled harmonic vibrations. The entropy of modes under about 100 cm⁻¹ is damped by Grimme's formula. Only one conformer counts, so entropies and free energies of floppy molecules are rough. All the methods share these terms, and the spin–orbit shift.", "charges_and_bond_orders": "Intrinsic charges and spin populations come from the DFT code's own form of intrinsic atomic orbitals, and bond orders are Wiberg–Mayer indices in similar orbitals.", "spin_orbit_coupling": "Only degenerate radicals' first-order lowering is counted, from their PBE0 orbitals, or for a free atom from the DFT code's built-in PBE atom."}, "check_against_measurements": "On 36 measured main-group bond enthalpies (nearly all to H, halogens or alkyls, and none of them to Ga or In), ωB97M-V is off by a mean of 10 kJ/mol (3.1%), and passes the marks that were set beforehand. Its changes between like molecules are 18% off, and 40 of the 40 clear ones have the right sign. The other methods' mean errors are PBE0-D3(BJ) 4.7% on 39, r²SCAN-D4 5.4% on 39, ωB97M(2) 3.3%, CCSD(T) 3.3% on 38. Cases that the two ωB97M functionals were probably fitted to don't count for those.", "check_of_the_search": "Of 139 random reactions that were searched again, with 2.5 times the effort and other random starts, 0 of 263 species and 2 of 32 saddles came out over 4 kJ/mol lower. The largest fall in a barrier was 41 kJ/mol (13%). The reaction enthalpies moved by a mean of 0.1 kJ/mol (0.04%). That leaves out 1 whose repeat hadn't ended.", "products_less_reactants": {"enthalpy_at_298_K_kJ_per_mol": {"ωB97M-V": 339.7, "PBE0-D3(BJ)": 329.9, "r²SCAN-D4": 331.4, "ωB97M(2)": 344.9, "CCSD(T)": 344.4}, "agreement": "The 5 values agree on its sign. They span 15 kJ/mol, or 4% of ωB97M-V's.", "its_parts_kJ_per_mol": {"ωB97M-V electronic energy": 357.6, "spin–orbit shift": 0.0, "PBE0-D3(BJ) zero-point energy": -23.8, "heating to 298 K": 5.9}, "PBE0-D3(BJ)_entropy_at_298_K_J_per_mol_K": 127, "ωB97M-V_Gibbs_energy_at_1_bar_kJ_per_mol": {"298 K": 302, "500 K": 275, "700 K": 248}, "D3(BJ)_dispersion's_part_of_PBE0's_value_kJ_per_mol": 1.1}, "the_broken_bond_in_PBE0-D3(BJ)": {"ligand": "H", "distances_Å": {"Ge–H": 1.529}, "bond_order": 0.97, "relaxed_force_constant_N_per_m": 266, "ligand's_intrinsic_charge_e": -0.07, "ligand's_Bader_charge_e": -0.34, "electronic_energy_to_part_the_unrelaxed_fragments_kJ_per_mol": 349, "their_relaxation_afterwards_kJ_per_mol": {"the rest": -2, "the ligand": 0}}, "ceilings_on_the_rate": {"method": "A rough ceiling, as no path was searched: the equilibrium constant, times the rate at which the two products would rejoin if every collision of hard spheres 5 Å across did so, and at most kT/h. A barrier to rejoining, a change of spin or the need to line up makes the real rate lower, perhaps by powers of ten. It's the forward rate alone, in the high-pressure limit, so a small molecule at a reactor's pressure can be far slower, and a surface far faster. The rates aren't checked against measurements, and an error of 10 kJ/mol changes one 8-fold at 300 °C. The methods share their entropies, whose error can be tenfold too, and isn't in the spread.", "200 °C": {"log10_of_the_rate_per_s": {"ωB97M-V": -20.2, "PBE0-D3(BJ)": -19.1, "r²SCAN-D4": -19.3, "ωB97M(2)": -20.8, "CCSD(T)": -20.7}, "spread_across_methods_in_powers_of_ten": 1.7, "in_ωB97M-V": {"set_by": "the products' parting", "ΔH_kJ_per_mol": 342, "log10_of_the_prefactor_of_exp(−ΔH/RT)_per_s": 17.5}}, "300 °C": {"log10_of_the_rate_per_s": {"ωB97M-V": -13.7, "PBE0-D3(BJ)": -12.8, "r²SCAN-D4": -12.9, "ωB97M(2)": -14.1, "CCSD(T)": -14.1}, "spread_across_methods_in_powers_of_ten": 1.4, "in_ωB97M-V": {"set_by": "the products' parting", "ΔH_kJ_per_mol": 343, "log10_of_the_prefactor_of_exp(−ΔH/RT)_per_s": 17.6}}, "400 °C": {"log10_of_the_rate_per_s": {"ωB97M-V": -9.0, "PBE0-D3(BJ)": -8.3, "r²SCAN-D4": -8.4, "ωB97M(2)": -9.5, "CCSD(T)": -9.4}, "spread_across_methods_in_powers_of_ten": 1.2, "in_ωB97M-V": {"set_by": "the products' parting", "ΔH_kJ_per_mol": 344, "log10_of_the_prefactor_of_exp(−ΔH/RT)_per_s": 17.6}}}, "species": [{"species": "GeH3(SiH3)", "name": "(silyl)germane", "formula": "H6GeSi", "spin": "singlet", "starts_relaxed": {"by the learned potential": 16, "by DFT, until clearly higher": 4}, "in_PBE0-D3(BJ)": {"bonds_to_the_centre": [{"ligand": "H", "count": 3, "distances_Å": {"Ge–H": 1.529}, "bond_order": 0.97, "relaxed_force_constant_N_per_m": 266, "ligand's_intrinsic_charge_e": -0.07}, {"ligand": "SiH3", "count": 1, "distances_Å": {"Ge–Si": 2.37}, "bond_order": 1.0, "relaxed_force_constant_N_per_m": 163, "ligand's_intrinsic_charge_e": 0.02}], "angles_degrees": {"H–Ge–H": [108], "H–Ge–Si": [111]}, "centre's_charge_e": {"intrinsic": 0.19, "Bader": 0.84}, "dipole_moment_D": 0.09, "highest_filled_level_eV": -8.28, "orbital_gap_eV": 7.96, "zero_point_energy_kJ_per_mol": 124.5, "entropy_at_298_K_J_per_mol_K": 292, "strongest_harmonic_infrared_bands_[cm⁻¹,km/mol]": [[784, 365], [887, 138], [940, 90], [2146, 204], [2225, 201]], "atoms_Å": "Ge 0.000 0.000 0.000; H 0.777 -1.312 -0.106; H -0.680 0.266 -1.344; H 0.998 1.128 0.261; Si -1.605 -0.117 1.740; H -2.353 1.163 1.831; H -0.931 -0.373 3.039; H -2.566 -1.218 1.473"}}, {"species": "GeH2(SiH3)", "name": "dihydrido(silyl)germanium", "formula": "H5GeSi", "spin": "doublet", "⟨S²⟩_in_ωB97M-V": 0.752, "starts_relaxed": {"by the learned potential": 24, "by DFT, until clearly higher": 4}, "in_PBE0-D3(BJ)": {"bonds_to_the_centre": [{"ligand": "H", "count": 2, "distances_Å": {"Ge–H": 1.534}, "bond_order": 0.97, "relaxed_force_constant_N_per_m": 256, "ligand's_intrinsic_charge_e": -0.06}, {"ligand": "SiH3", "count": 1, "distances_Å": {"Ge–Si": 2.363}, "bond_order": 1.02, "relaxed_force_constant_N_per_m": 154, "ligand's_intrinsic_charge_e": 0.04}], "angles_degrees": {"H–Ge–H": [109], "H–Ge–Si": [115]}, "centre's_charge_e": {"intrinsic": 0.08, "Bader": 0.41}, "centre's_intrinsic_spin_population": 0.95, "dipole_moment_D": 0.18, "highest_filled_level_eV": -6.09, "orbital_gap_eV": 3.24, "zero_point_energy_kJ_per_mol": 100.7, "entropy_at_298_K_J_per_mol_K": 304, "strongest_harmonic_infrared_bands_[cm⁻¹,km/mol]": [[828, 330], [935, 80], [2095, 103], [2122, 118], [2230, 91]], "atoms_Å": "Ge 0.000 0.000 0.000; H -0.755 -1.178 0.629; H -0.288 1.273 0.806; Si 2.291 -0.405 -0.411; H 3.066 -0.626 0.841; H 2.415 -1.611 -1.269; H 2.860 0.766 -1.124"}}, {"species": "H", "name": "hydrogen atom", "formula": "H", "smiles": "[H]", "spin": "doublet", "⟨S²⟩_in_ωB97M-V": 0.75}], "run_times": ["search over shapes, conformers and spins, with the learned potential OrbMol-v2, 2 runs (7 to 8 atoms): 25 to 28 s each on 4 vCPUs (AMD EPYC).", "PBE0-D3(BJ) relaxations and vibrations, in the DFT code, 3 runs (1 to 8 atoms): 4 to 264 s each on 4 vCPUs (AMD EPYC, Intel Xeon).", "single points in four functionals, with PBE0's charges and bond orders, in the DFT code, 3 runs (1 to 8 atoms): 7 to 53 s each on 4 vCPUs (AMD EPYC, Intel Xeon).", "CCSD(T) in a triple-zeta basis, and MP2 in a quadruple-zeta one, in the DFT code, 2 runs (7 to 8 atoms): 15 to 30 s each on 8 vCPUs (AMD EPYC).", "CCSD(T) in a triple-zeta basis, and MP2 in a quadruple-zeta one, in the DFT code (1 atoms): 2 s on 4 vCPUs (AMD EPYC).", "PBE0-D3(BJ) single points of the two unrelaxed fragments, in the DFT code (7 atoms): 4 s on 4 vCPUs (AMD EPYC)."]}